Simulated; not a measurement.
{"formula": "PbSiO3", "space_group": "P2/c", "property": "relaxed structure and ground state", "method": {"name": "r²SCAN", "program": "dft", "spin_orbit_shift_from": {"band gap": "r²SCAN+SOC", "formation energy": "r²SCAN+SOC"}, "in_general": "The crystal is relaxed with density functional theory in a plane-wave PAW code, using r²SCAN, a meta-GGA functional, with spin. DFT starts from a learned potential's guess (PET-MAD or PET-OMat) where that lies near the starting structure, and from the starting structure too where the guess goes far. A few collinear magnetic orders are tried wherever a moment survives, and the relaxation keeps the starting symmetry unless such an order lowers it. All this is at 0 K, for perfectly ordered crystals, without zero-point energy, spin–orbit coupling, a Hubbard U or long-range dispersion forces.", "caveats": ["The edges weren't searched for, so the gap with spin–orbit coupling may be narrower."]}, "structure": {"cell": {"a": 11.251, "b": 7.059, "c": 13.023, "beta": 119.75}, "sites": [["Pb", "4g", 0.1284, 0.4395, 0.1747], ["Pb", "4g", 0.1998, 0.1942, 0.9002], ["Pb", "4g", 0.4365, 0.117, 0.3464], ["Si", "4g", 0.1382, 0.0943, 0.6079], ["Si", "4g", 0.2497, 0.3194, 0.4623], ["Si", "4g", 0.4634, 0.3729, 0.8456], ["O", "2a", 0, 0, 0], ["O", "2f", 0.5, 0.7268, 0.25], ["O", "4g", 0.1006, 0.2153, 0.695], ["O", "4g", 0.1412, 0.4552, 0.3567], ["O", "4g", 0.1839, 0.2611, 0.5456], ["O", "4g", 0.2465, 0.0734, 0.1688], ["O", "4g", 0.2832, 0.1313, 0.4114], ["O", "4g", 0.3629, 0.4482, 0.2887], ["O", "4g", 0.388, 0.4444, 0.5445], ["O", "4g", 0.4002, 0.209, 0.8912]], "relaxed_in": "r²SCAN", "starting_structure": "a measured one from the Crystallography Open Database", "before_relaxation": {"space_group": "P2/c", "cell": {"a": 11.23, "b": 7.08, "c": 12.951, "beta": 119.57}, "sites": [["Pb", "4g", 0.1292, 0.4333, 0.1739], ["Pb", "4g", 0.199, 0.1959, 0.9001], ["Pb", "4g", 0.4373, 0.1143, 0.3469], ["Si", "4g", 0.1378, 0.093, 0.6086], ["Si", "4g", 0.2494, 0.3176, 0.4616], ["Si", "4g", 0.4641, 0.3746, 0.8461], ["O", "2a", 0, 0, 0], ["O", "2f", 0.5, 0.7249, 0.25], ["O", "4g", 0.1005, 0.2065, 0.6964], ["O", "4g", 0.1399, 0.4503, 0.3538], ["O", "4g", 0.1842, 0.2542, 0.5424], ["O", "4g", 0.2501, 0.0735, 0.171], ["O", "4g", 0.289, 0.1272, 0.4159], ["O", "4g", 0.3626, 0.4442, 0.2868], ["O", "4g", 0.3838, 0.4403, 0.5419], ["O", "4g", 0.3999, 0.2125, 0.8929]]}}, "values": {"volume_Å3_per_atom": 14.97, "density_g_per_cm3": 6.29, "formation_energy_eV_per_atom": -2.371, "cohesive_energy_eV_per_atom": 5.57, "band_gap_eV": 3.5, "least_direct_gap_eV": 3.55, "formation_energy_with_spin_orbit_eV_per_atom": -2.309, "band_gap_with_spin_orbit_eV": 3.31, "magnetic_order": "none"}, "measured": ["Measured at an unlisted temperature: a = 11.230 Å, b = 7.080 Å, c = 12.951 Å and β = 119.57° (Boucher and Peacor, Zeitschrift für Kristallographie 126, 98, 1968; COD 9008141). The relaxed volume is 0.3% larger. In the measured cell, the relaxed fractional coordinates put every atom within 0.07 Å of its measured place."], "notes_on_the_results": {"notes": ["Relaxed PbSiO₃: space group P2/c, 60 atoms in the primitive cell, 14.97 Å³ per atom, 6.29 g/cm³", "Neighbours: Pb1 has 6 O (3 at 2.30 to 2.49 and 3 at 2.86 to 2.95 Å) [2 more O at 3.46 to 3.49 Å]. Pb2 has 5 O (4 at 2.32 to 2.55 and 1 at 2.97 Å) [1 more O at 3.25 Å]. Pb3 has 4 O at 2.26 to 2.47 Å [PbO₄, all to one side, with angles of 73 to 153°]. Si1, Si2 and Si3 have 4 O at 1.60 to 1.65 Å [SiO₄ tetrahedron, angles 103 to 116°]. O1 has 2 Si at 1.63 Å (180° apart). O2 and O9 have 2 Si at 1.64 to 1.65 Å (129 to 130° apart). O3 has 1 Si at 1.63 Å and 3 Pb (1 at 2.33, 1 at 2.49 and 1 at 2.97 Å). O4 has 1 Si at 1.62 Å and 3 Pb (1 at 2.30, 1 at 2.55 and 1 at 2.86 Å). O5 has 2 Si at 1.64 and 1.65 Å (149° apart) and 1 Pb at 2.95 Å. O6 has 1 Si at 1.60 Å and 2 Pb at 2.26 and 2.92 Å. O7, O8 and O10 have 1 Si at 1.61 to 1.62 Å and 2 Pb at 2.27 to 2.47 Å. The shortest Si–Si distance is 2.97 Å, Pb–Si 3.40 Å and Pb–Pb 3.45 Å.", "Formation energy: −2.371 eV per atom, from fcc Pb (space group Fm-3m), Si (space group Fd-3m) and O₂ molecules.", "Magnetism: no moments survive from a start with parallel spins.", "Band gap (r²SCAN): 3.50 eV, indirect, from a point near k = (0.17, 0.5, 0.37) to the zone-boundary point k = (0, 0.5, 0). At their nearest, the two edges' k-points lie 0.28 Å⁻¹ apart. The least direct gap is 3.55 eV, at the zone-boundary point k = (0, 0.5, 0). Here k is in the reciprocal axes of the conventional cell.", "Band gap in r²SCAN, with spin–orbit coupling: 3.31 eV, against 3.50 eV without it. The edges weren't searched for, so the gap with it may be narrower. With it the least direct gap is 3.35 eV.", "In r²SCAN the coupling raises the formation energy by 0.062 eV per atom, to −2.309."]}, "run_times": {"this_calculation": ["The learned potential PET-MAD, first guess at the structure, which DFT may not use (60 atoms): 14 s on 4 vCPUs (Intel Xeon).", "r²SCAN single point, 3 runs (60 atoms): from 8 s (9 k-points) to 38 s (12 k-points, spin-polarised) on 16 vCPUs (Intel Xeon), summing to 83 s.", "r²SCAN relaxation (60 atoms, 12 k-points, 6 steps): 63 s on 16 vCPUs (Intel Xeon).", "r²SCAN single point with band energies, 3 runs (60 atoms, 12 k-points): from 24 s (bands at 11 k-points) to 3.3 min (bands at 49 k-points) on 16 vCPUs, summing to 4.5 min.", "r²SCAN+SOC single point with band energies (60 atoms, 9 k-points, bands at 12 k-points): 3.1 min on 16 vCPUs (Intel Xeon).", "Together these used 2.7 vCPU-hours."]}}